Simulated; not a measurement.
{"formula": "K3NaCu2H6", "space_group": "P-3m1", "property": "refractive index and optical absorption", "method": {"name": "r²SCAN by independent particles, moved to HSE06's gap, without excitons, local fields, phonons or spin–orbit coupling", "program": "dft", "known_error": "In our tests on 54 crystals with direct gaps over 1.2 eV, it missed the refractive index measured below the gap by 3% on average, while Abbe numbers were about a quarter too high, and absorption near the edge was often only half the measured."}, "notes": ["The onsets share the error of HSE06's gap. In our tests on 80 compounds of Cu or Ag, HSE06 missed the measured gap by 0.35 eV on average, and was usually too narrow.", "The remaining notes are on the crystal's structure and ground state.", "The gap in r²SCAN is typically 20 to 30% too narrow, by our tests."], "values": {"refractive_index_at_long_wavelengths": 1.76, "electronic_permittivity": 3.08, "refractive_index_at_589_nm": 1.84, "refractive_index_at_589_nm_by_polarisation": {"across c": 1.84, "along c": 1.83}, "birefringence_at_long_wavelengths": 0.012, "birefringence_at_589_nm": 0.006, "abbe_number": null, "onset_of_direct_absorption_at_1_per_μm_eV": 3.01, "onset_above_band_gap_eV": 0.39, "onset_of_direct_absorption_at_10_per_μm_eV": 3.77, "direct_absorption_at_589_nm_per_μm": 0, "efficiency_of_an_ideal_solar_cell_0.5_μm_thick_by_direct_absorption_percent": 4.8}, "structure": {"cell": {"a": 5.882, "c": 6.975}, "sites": [["K", "1a", 0, 0, 0], ["K", "2d", "1/3", "2/3", 0.2966], ["Na", "1b", 0, 0, 0.5], ["Cu", "2d", "1/3", "2/3", 0.7297], ["H", "6i", 0.1773, 0.8227, 0.7203]], "relaxed_in": "r²SCAN", "starting_structure": "a calculated one from the Alexandria database"}, "ground_state": {"method": "r²SCAN", "program": "dft", "energy_above_hull_meV_per_atom": 52, "magnetic_order": "none"}, "notes_on_the_results": {"notes": ["Every transition is moved up by 1.00 eV, which makes the least direct gap 2.74 eV, as in HSE06. The band gap in HSE06 is 2.62 eV, and without phonons nothing is absorbed between the two.", "The transition across r²SCAN's least direct gap, at Γ, is weak: its Kane energy 2|p|²/m is 0.10 eV, as a mean over polarisations (0.15 across c and 0.00 along c). That is summed over the 2 transitions within about 0.03 eV of the lowest. The first transition at that point whose mean Kane energy is 1 eV or more lies 2.15 eV higher.", "Some polarisation reaches 1 per μm at 2.99 eV, and at 3.07 eV all of them do, a spread of 0.08 eV. By axis, it is first reached at 2.99 eV across c and 3.07 eV along c.", "Up to 10 eV, the mean ε₂, smoothed by 0.1 eV, has peaks of 2.5 at 4.5 eV, 3.5 at 6.1 eV, 2.6 at 7.1 eV and 2.9 at 8.2 eV.", "The mean index rises by 0.0750 from 656 to 486 nm, for an Abbe number of 11.2, which doesn't count, since the crystal absorbs at or near those wavelengths.", "Sunlight (AM1.5G) offers 4.8 mA/cm² above the band gap of 2.62 eV, of which a film 500 nm thick on a mirror, with no reflection at its front, absorbs 2.3 by direct transitions. With only the radiative loss of a perfect absorber with that gap, a film's efficiency would be 4.8%."]}, "run_times": {"this_property": ["HSE06 single point with band energies (12 atoms, 4×4×4 k-mesh, bands at 2 k-points): 20 s on 16 vCPUs (Intel Xeon).", "r²SCAN single point with independent-particle optics (12 atoms, 100 k-points, 83 bands, k·p interpolation between the k-points): 42 s on 4 vCPUs (Intel Xeon).", "r²SCAN single point with independent-particle optics (12 atoms, 100 k-points, 1 k-point for the optics, 19 empty bands): 14 s on 4 vCPUs (Intel Xeon).", "Together these used 9.1 vCPU-minutes."]}}